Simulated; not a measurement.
{"formula": "CsPuBr2Cl6", "space_group": "P-1", "property": "magnetic ground state among collinear orders", "method": {"name": "r²SCAN+U (U = 1 eV on Pu)", "program": "dft", "known_error": "Our tests don't give its error for the magnetic order of a compound of Np or Pu, and it can choose the wrong order, or give one to a crystal that really has none."}, "notes": ["The moments are spins alone, and a site's is that within a sphere whose radius is about 0.4 of its atom's shortest bond.", "A label such as Cl1 counts that element's sites, in the structure's order.", "The values with spin–orbit coupling rest on a further run, with no atom moved and the spins started along c. All the others leave it out. A small change in an actinide's spin doesn't show that the coupling matters little.", "The moments on plutonium are the spins alone, without the orbital moment, which opposes the spin and is usually as large or larger. The real moments on plutonium, and their order, may be quite different, or they may vanish.", "With spin–orbit coupling a gap in r²SCAN+U is usually too narrow, so it needn't be nearer the real one than the gap without."], "caution": "Some of these results are doubtful; see the notes after them.", "structure": {"cell": {"a": 6.949, "b": 7.295, "c": 7.505, "alpha": 83.56, "beta": 84.19, "gamma": 71.9}, "sites": [["Cs", "1a", 0, 0, 0], ["Pu", "1f", 0.5, 0, 0.5], ["Br", "2i", 0.1504, 0.4384, 0.0739], ["Cl", "2i", 0.1306, 0.1805, 0.5514], ["Cl", "2i", 0.4239, 0.8256, 0.2586], ["Cl", "2i", 0.4542, 0.7349, 0.7369]], "relaxed_in": "r²SCAN+U (U = 1 eV on Pu)", "starting_structure": "a calculated one from the Alexandria database"}, "values": {"magnetic_order": "ferromagnetic", "kind_of_order_is_decided_in_this_method": false, "net_moment_μB_per_formula_unit": 3.0, "magnetisation_T": 0.098, "site_moments_μB": {"Pu": 3.3, "Cl1": -0.09, "Cl2": -0.08, "Cl3": -0.07}, "with_spin_orbit": {"sizes_of_spin_moments_μB": {"Pu": 3.07}, "net_spin_moment_μB_per_formula_unit": 2.87}, "without_it_on_the_same_k_points": {"sizes_of_spin_moments_μB": {"Pu": 3.3}, "net_spin_moment_μB_per_formula_unit": 3.0}, "list_of_orders": [{"order": "spins opposed in all of the Pu–Pu pairs at 6.95 Å, all at 7.30 Å and all at 7.50 Å", "energy_meV_per_magnetic_atom": -0.1}, {"order": "spins opposed in all of the Pu–Pu pairs at 6.95 Å, none at 7.30 Å and all at 7.50 Å", "energy_meV_per_magnetic_atom": -0.1}, {"order": "spins opposed in none of the Pu–Pu pairs at 6.95 Å, all at 7.30 Å and all at 7.50 Å", "energy_meV_per_magnetic_atom": -0.1}, {"order": "spins opposed in none of the Pu–Pu pairs at 6.95 Å, all at 7.30 Å and none at 7.50 Å", "energy_meV_per_magnetic_atom": -0.1}, {"order": "parallel spins", "energy_meV_per_magnetic_atom": 0}]}, "ground_state": {"method": "r²SCAN+U", "program": "dft", "energy_above_hull_meV_per_atom": 71}, "notes_on_the_results": {"notes": ["By their coarse meshes of k-points, the list's energies can be several meV off.", "The lowest orders that were compared lie within 1 meV per magnetic atom of each other, so in this method the crystal would order only below about 10 K, if at all, unless other pairs of spins couple more strongly.", "The magnetic order is undecided, since the lowest states are too close to rank with confidence. One of them has opposed spins and no net moment, and the values are for another.", "This is the lowest state found from eight collinear starts. The list's distances and energies, per Pu, are from rougher runs with fewer k-points, on the structure relaxed from parallel spins. With the full k-points, and relaxed only where that promised a gain, the best other state lies within 0.1 meV per Pu of it. The gap depends on the order: in r²SCAN+U and on the same k-points, another state, with opposed spins and no net moment, has a gap that is 0.08 eV wider. The list leaves out further states, from 0.0 up.", "The electrons with a U may settle in several states, and this is the lowest that a search found in this cell."]}}